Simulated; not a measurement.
{"formula": "C6H4CuN6O4", "space_group": "C2/m", "property": "orbital make-up of the electronic states", "method": {"name": "r²SCAN+rVV10, with Löwdin's projections of the states", "program": "our DFT code", "known_error": "In our tests on 61 crystals, our DFT code and VASP agreed within 0.05 eV on a centre and 1 point on a share nine times in ten, but another choice of orbitals often changes a share by 10 to 60% of itself, and typically moves a centre by 0.1 eV, or by 0.3 for an early metal's d and 0.7 for a metal's p."}, "notes": ["Our DFT code projects the states on free atoms' orbitals, made orthogonal by Löwdin's method, and our own script averages over energy, so counts and shares are approximate.", "A shell's centre is the mean energy of the middle 80% of its filled states, over all its element's atoms, and its marks are the means around their 10% and 90% points. Its count includes its share of the bonds, so a formally empty shell has one too.", "What a shell has below the lowest energy that is counted, as in the 2s bands of N, O and F, is left out, so its count can be short.", "Energies are from the valence-band top, and states are counted down to −12 eV. A shell may have gaps between its marks, so its centre is a mean and needn't be a level. Weight in a distant band can pull a mark far out, and the centre too.", "The shares of the highest filled and the lowest empty state are means over any states that are degenerate with them. Those within 0.3 eV can differ, since a flatter band nearby can outweigh that state.", "The rest of the states lies in shells that aren't named, such as most elements' outer s, or in no orbital, as between the atoms. Most metals' empty p shells aren't projected on, so their neighbours' counts and shares take in part of that weight.", "The remaining notes are on the crystal's structure and ground state.", "Without a U, the gap in r²SCAN+rVV10 of a compound with moments on an open d shell can be several times too narrow.", "r²SCAN+rVV10 can choose the wrong magnetic order, or give one to a crystal that really has none."], "structure": {"cell": {"a": 18.744, "b": 7.639, "c": 7.187, "beta": 107.51}, "sites": [["Cu", "4e", 0.25, 0.25, 0], ["C", "4i", 0.0476, 0, 0.7783], ["C", "4i", 0.3169, 0, 0.5309], ["C", "8j", 0.0943, 0.1457, 0.822], ["C", "8j", 0.1939, 0.354, 0.5917], ["O", "8j", 0.0632, 0.1424, 0.3385], ["O", "8j", 0.1667, 0.3575, 0.1825], ["N", "4i", 0.031, 0, 0.3035], ["N", "4i", 0.3293, 0, 0.7328], ["N", "8j", 0.1645, 0.0895, 0.8876], ["N", "8j", 0.2113, 0.4104, 0.7742], ["H", "8j", 0.0805, 0.2828, 0.8092], ["H", "8j", 0.1879, 0.2173, 0.5536]], "relaxed_in": "r²SCAN+rVV10", "starting_structure": "a measured one from the Crystallography Open Database"}, "values": {"filled_shells": {"Cu 3d": {"electrons_per_atom": 9.3, "centre_eV": -2.25, "lower_mark_eV": -4.5, "upper_mark_eV": -0.7}, "C 2p": {"electrons_per_atom": 2.6, "centre_eV": -5.24, "lower_mark_eV": -9.8, "upper_mark_eV": -1.1}, "O 2p": {"electrons_per_atom": 4.4, "centre_eV": -3.58, "lower_mark_eV": -8.5, "upper_mark_eV": -1.3}, "N 2p": {"electrons_per_atom": 2.8, "centre_eV": -5.39, "lower_mark_eV": -9.0, "upper_mark_eV": -1.2}, "H 1s": {"electrons_per_atom": 0.7, "centre_eV": -6.91, "lower_mark_eV": -9.8, "upper_mark_eV": -4.7}}, "shares_within_0.3_eV_of_the_valence_band_top_percent": {"N 2p": 38, "Cu 3d": 35, "C 2p": 6, "O 2p": 3, "H 1s": 1, "the rest": 17}, "shares_within_0.3_eV_of_the_conduction_band_bottom_percent": {"Cu 3d": 53, "N 2p": 24, "C 2p": 5, "O 2p": 3, "H 1s": 1, "the rest": 15}, "shares_of_the_highest_filled_state_percent": {"N 2p": 38, "Cu 3d": 33, "C 2p": 7, "O 2p": 4, "H 1s": 1, "the rest": 18}, "shares_of_the_lowest_empty_state_percent": {"Cu 3d": 55, "N 2p": 23, "C 2p": 4, "O 2p": 2, "H 1s": 1, "the rest": 15}}, "ground_state": {"method": "r²SCAN+rVV10", "program": "our DFT code", "energy_above_hull_meV_per_atom": 557, "magnetic_order": "antiferromagnetic"}, "run_times": {"this_property": ["Our DFT code, r²SCAN+rVV10 single point with density of states (42 atoms, 4×4×4 k-mesh, 8×8×8 k-mesh for the density of states, spin-polarised): 15 min on 16 vCPUs (AMD EPYC)."]}}